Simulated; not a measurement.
{"subject": "Segregation of Ti to the coincidence interface of Ru(0001) with Ta-terminated WC-type TaN(0001)", "series": ["Guests at the coincidence interface of Ru(0001) with Ta-terminated WC-type TaN(0001), in which the guest changes", "Ti at the interfaces of Ru (hcp), in which the other material or the faces that meet changes"], "method": "Plane-wave PAW r²SCAN, at a cutoff of 510 eV, with no spin–orbit coupling, zero-point energy or entropy. The periodic cell has 187 sites and one guest for every 1.01 nm² of the interface, 10.8 Å from its images. Its size is fixed, and its second interface, whose atoms are held, is 13.0 Å away across the Ru. The learned potential PET-MAD proposed forms at the interface from 27 starts. r²SCAN relaxed 7 of those forms, mostly the likeliest to be lowest. The perfect crystal, in a cell of 96 sites, was searched likewise. The starts had the guest both on sites and in holes, and an atom that it replaces goes to the perfect crystal. A guest beside a vacancy wasn't tried, and a large one may lie lower there. Nor was it tried on the sites of the TaN or inside that, where it may lie lower. Relaxations ran to 0.015 eV/Å, looser than the program's default, on 4 k-points with a Gaussian smearing of 0.25 eV. Each energy is a single point on 25 k-points, at a smearing of 0.15 eV, with a search for lower electronic states, extrapolated to no smearing. In those the program solves a few k-points and interpolates to the rest, which isn't its default, and the search's trials take a coarser mesh. The other cells' meshes are about as dense. The other methods are such single points on r²SCAN's lowest structures, scaled to their own volume of Ru: PBEsol (480 eV, lengths × 0.9954) and RPBE (480 eV, lengths × 1.0116). Neighbours are an element's atoms up to 1.25 times as far as its nearest. A segregation energy is a form's energy less that of the guest's lowest form in the perfect crystal, so a negative one means that the interface binds it. Whether the guest would dissolve or precipitate isn't tested.", "known_errors": "In our tests on 6 cases at interfaces, twice the area moved the lowest segregation energy by 0.04 eV on average (8% of the mean size, and at most 0.11 eV), and the change in the work of separation by 0.07 eV on average (8% of the mean size, and at most 0.18 eV). Harder searches on other potentials found a form over 0.05 eV lower, in the bulk or at the interface, in none of 20 random cases, and on the faces in 4 of 20. None of those tests had a compound wire or SiO2. ", "lab_check": "Too few measurements could be compared to pass or fail our segregation energies at interfaces. Against the only one, a loosely measured enthalpy at Al's interface with Al₂O₃, r²SCAN bound the guest too weakly, by 57% of the measured size.", "clean_interface": {"method": "r²SCAN", "surface_cells_of_wire_and_partner": [16, 13], "angle_between_their_shortest_lattice_vectors_deg": 13.9, "wire_strain_percent": 0, "partner_principal_strains_percent": [2.2, 2.2], "wire_thickness_A": 13.0, "partner_thickness_A": 10.9, "wire_atoms_in_a_full_layer": 16, "wire_atoms_added_at_the_interface": 0, "wires_outer_layers": [{"atoms": 16, "spacing_from_the_partners_first_layer_A": 2.29}], "pairs_across_the_interface": {"Ru-N": {"shortest_A": 3.73}, "Ru-Ta": {"shortest_A": 2.5, "within_3.79_A": {"pairs_per_nm2": 53.3, "mean_A": 3.03}}}, "work_of_separation_J_m2": 5.61, "work_of_parting_one_layer_within_the_wire_J_m2": 4.87, "found_by": "learned potentials' searches over translations and the number of the wire's atoms, with the lowest forms relaxed in r²SCAN. The orientation and termination were chosen, and the interface was kept sharp."}, "in_the_perfect_crystal": [{"form": "in place of Ru", "r²SCAN": {"site_without_the_guest": {"neighbours": "12 Ru at a mean 2.67 Å", "Voronoi_volume_A3": 13.5}, "guest_to_neighbours_A": {"Ru": [2.66, 2.66, 2.66, 2.66, 2.66, 2.66, 2.72, 2.73, 2.73, 2.73, 2.73, 2.73]}, "guest_Voronoi_volume_A3": 13.8, "largest_move_of_the_host_A": 0.02, "guest_Bader_charge_e": 1.46, "guest_Hirshfeld_moment_muB": 0.0}, "PBEsol": {"guest_Hirshfeld_moment_muB": 0.0}, "RPBE": {"guest_Hirshfeld_moment_muB": 0.0}}], "at_the_interface": [{"form": "in place of Ru, 3.3 Å from the plane", "such_places_per_nm2": 2.96, "r²SCAN": {"site_without_the_guest": {"neighbours": "12 Ru at a mean 2.67 Å", "Voronoi_volume_A3": 13.5}, "guest_to_neighbours_A": {"Ru": [2.6, 2.66, 2.69, 2.7, 2.71, 2.71, 2.71, 2.72, 2.72, 2.72, 2.72, 2.73]}, "guest_Voronoi_volume_A3": 13.9, "largest_move_of_the_host_A": 0.09, "guest_Bader_charge_e": 1.46, "guest_Hirshfeld_moment_muB": 0.0, "segregation_energy_eV": -0.21}, "PBEsol": {"guest_Hirshfeld_moment_muB": 0.0}, "RPBE": {"guest_Hirshfeld_moment_muB": 0.0}}, {"form": "in place of Ru, 3.3 Å from the plane", "such_places_per_nm2": 2.96, "r²SCAN": {"site_without_the_guest": {"neighbours": "12 Ru at a mean 2.68 Å", "Voronoi_volume_A3": 13.6}, "guest_to_neighbours_A": {"Ru": [2.58, 2.68, 2.69, 2.69, 2.7, 2.71, 2.71, 2.72, 2.73, 2.74, 2.74, 2.76]}, "guest_Voronoi_volume_A3": 14.0, "largest_move_of_the_host_A": 0.1, "guest_Bader_charge_e": 1.46, "guest_Hirshfeld_moment_muB": 0.0, "segregation_energy_eV": -0.21}}, {"form": "in place of Ru, 3.3 Å from the plane", "such_places_per_nm2": 2.96, "r²SCAN": {"site_without_the_guest": {"neighbours": "12 Ru at a mean 2.67 Å", "Voronoi_volume_A3": 13.4}, "guest_to_neighbours_A": {"Ru": [2.51, 2.63, 2.66, 2.68, 2.69, 2.7, 2.7, 2.71, 2.71, 2.77, 2.77, 2.78]}, "guest_Voronoi_volume_A3": 13.7, "largest_move_of_the_host_A": 0.12, "guest_Bader_charge_e": 1.45, "guest_Hirshfeld_moment_muB": 0.0, "segregation_energy_eV": -0.13}}, {"form": "in place of Ru, 3.3 Å from the plane", "such_places_per_nm2": 2.96, "r²SCAN": {"site_without_the_guest": {"neighbours": "12 Ru at a mean 2.67 Å", "Voronoi_volume_A3": 13.4}, "guest_to_neighbours_A": {"Ru": [2.59, 2.65, 2.66, 2.67, 2.69, 2.7, 2.71, 2.71, 2.72, 2.73, 2.75, 2.75]}, "guest_Voronoi_volume_A3": 13.8, "largest_move_of_the_host_A": 0.19, "guest_Bader_charge_e": 1.46, "guest_Hirshfeld_moment_muB": 0.0, "segregation_energy_eV": -0.12}}, {"form": "in place of Ru, 3.3 Å from the plane", "such_places_per_nm2": 2.96, "r²SCAN": {"site_without_the_guest": {"neighbours": "12 Ru at a mean 2.67 Å", "Voronoi_volume_A3": 13.5}, "guest_to_neighbours_A": {"Ru": [2.62, 2.65, 2.67, 2.69, 2.69, 2.71, 2.71, 2.71, 2.71, 2.72, 2.74, 2.77]}, "guest_Voronoi_volume_A3": 13.9, "largest_move_of_the_host_A": 0.1, "guest_Bader_charge_e": 1.46, "guest_Hirshfeld_moment_muB": 0.0, "segregation_energy_eV": 0.0}}, {"form": "in place of Ru, 3.4 Å from the plane (the tightest site)", "such_places_per_nm2": 0.99, "r²SCAN": {"site_without_the_guest": {"neighbours": "12 Ru at a mean 2.66 Å", "Voronoi_volume_A3": 13.2}, "guest_to_neighbours_A": {"Ru": [2.59, 2.59, 2.6, 2.6, 2.6, 2.6, 2.71, 2.71, 2.71, 2.76, 2.76, 2.76]}, "guest_Voronoi_volume_A3": 13.4, "largest_move_of_the_host_A": 0.05, "guest_Bader_charge_e": 1.43, "guest_Hirshfeld_moment_muB": 0.0, "segregation_energy_eV": 0.04}}, {"form": "in place of Ru, 1.1 Å from the plane (the roomiest site)", "such_places_per_nm2": 2.96, "r²SCAN": {"site_without_the_guest": {"neighbours": "3 Ta at a mean 2.90 Å and 9 Ru at a mean 2.70 Å", "Voronoi_volume_A3": 14.5}, "guest_to_neighbours_A": {"Ru": [2.56, 2.59, 2.64, 2.67, 2.7, 2.75, 2.77, 2.8, 2.81], "Ta": [2.75, 2.96, 3.35]}, "guest_Voronoi_volume_A3": 14.9, "largest_move_of_the_host_A": 0.06, "guest_Bader_charge_e": 1.37, "guest_Hirshfeld_moment_muB": 0.0, "segregation_energy_eV": 0.13}}], "lowest_form": {"segregation_energy_eV": {"r²SCAN": -0.21, "PBEsol": -0.21, "RPBE": -0.2}, "agreement": "The methods agree on the sign. In r²SCAN, PBEsol and RPBE the interface binds the guest. They span 0.01 eV, or 5% of the largest."}, "cohesion": {"method": "The cell is parted between its two materials by 13 Å of vacuum, with a dipole correction, and relaxed. The change in the work of separation is the guest's energy on the faces less that in its lowest form at the interface (Rice and Wang's measure), so a positive one strengthens it and a negative one embrittles it. This is ideal brittle parting, with no plasticity, and it matters only as far as the guest gathers there. r²SCAN relaxed 3 of the potential's forms on the faces. The two materials stay joined at the cell's second interface.", "lab_check": "This sort missed its lab check, of the sign of a guest's effect on adhesion. With the guest in the lowest form that counted on either face, r²SCAN (in some cases r²SCAN+rVV10) had the right sign in 12 of 13 cases where it lowers a measured adhesion, and in 6 of 11 where it raises one (3 of 11 before we found values on oxides' faces unsound, and stopped counting them). With the guest kept on the wire's face those were 9 of 13 and 9 of 11. Most of the measurements are loose, and a bare face can be far more reactive than a real one.", "doubts": ["Some of these results are doubtful; see the notes after them."], "with_the_guest_on_the_face_of_the_wire": {"form": "in place of Ru, 2.0 Å beneath the outermost plane of the face of Ru", "r²SCAN": {"site_without_the_guest": {"neighbours": "12 Ru at a mean 2.66 Å", "Voronoi_volume_A3": 13.2}, "guest_to_neighbours_A": {"Ru": [2.54, 2.54, 2.54, 2.72, 2.72, 2.72, 2.72, 2.72, 2.72, 2.72, 2.72, 2.73]}, "guest_Voronoi_volume_A3": 13.5, "largest_move_of_the_host_A": 0.03, "guest_Bader_charge_e": 1.47, "guest_Hirshfeld_moment_muB": 0.0, "change_in_work_function_eV": -0.07, "segregation_energy_eV": -0.6}, "PBEsol": {"guest_Hirshfeld_moment_muB": 0.0}, "RPBE": {"guest_Hirshfeld_moment_muB": 0.0}, "change_in_work_of_separation_eV_per_guest": {"r²SCAN": -0.39, "PBEsol": -0.33, "RPBE": -0.33}}, "with_the_guest_on_the_face_of_the_other_material": {"form": "added, 2.0 Å beyond the outermost plane of the face of TaN", "r²SCAN": {"guest_to_neighbours_A": {"Ta": [2.72, 2.72, 2.72]}, "largest_move_of_the_host_A": 0.04, "guest_Bader_charge_e": 0.47, "guest_Hirshfeld_moment_muB": 1.69, "change_in_work_function_eV": -0.97}, "PBEsol": {"guest_Hirshfeld_moment_muB": 1.53}, "RPBE": {"guest_Hirshfeld_moment_muB": 1.59}}, "notes_on_the_results": {"doubts": ["In r²SCAN, on the faces, the cell without the guest is magnetic, which may be an artefact.", "The clean Ru parts more easily within itself, so this isn't where the joint would break, and its own atoms may also gain by staying on the other face."]}}, "structure": {"about": "The lowest form at the interface, relaxed in r²SCAN, in Å, from the guest outwards. The interface is normal to z.", "cell": [[10.817, 0.0, 0.0], [-5.409, 9.368, 0.0], [-5.409, 3.123, 23.869]], "atoms": "Ti 0.00 0.00 0.00; Ru -1.36 0.70 2.10; Ru 1.36 0.82 2.14; Ru 1.37 -2.31 -0.06; Ru 2.70 0.05 -0.09; Ru -0.01 -1.54 -2.22; Ru 1.31 2.37 -0.09; Ru -2.71 -0.01 -0.13; Ru -1.37 2.34 -0.07; Ru 1.33 0.81 -2.23; Ru -1.36 -2.35 -0.13; Ru 0.00 -1.67 2.15; Ru -1.37 0.80 -2.23; Ru -2.70 -1.66 1.92; Ru 2.77 -1.47 2.08; Ru -0.09 3.14 2.07; Ru 2.68 -1.52 -2.20; Ru -0.04 3.13 -2.20; Ru -2.71 -1.55 -2.24; Ru -0.02 0.02 -4.35; Ta 0.09 -0.33 4.34; Ru -3.98 0.81 2.02; Ru 2.58 3.20 2.08; Ru 1.32 -3.93 2.07; Ru 4.04 -2.27 -0.12; Ru 1.33 -3.87 -2.20; Ru 4.01 2.39 -0.08; Ru 4.08 0.88 2.08; Ru -0.03 -4.66 -0.08; Ru 4.03 0.82 -2.21; Ru -1.42 -3.96 2.02; Ru 2.67 3.15 -2.21; Ru -1.38 -3.89 -2.22; Ru -2.75 3.17 2.08; Ru -2.72 3.14 -2.20; Ru -4.07 0.81 -2.22; Ru -4.07 2.37 -0.08; Ta 0.96 2.45 4.35; Ta -1.99 1.79 4.33; Ru 1.35 -2.31 -4.37; Ru 2.69 0.03 -4.38; Ru -1.37 -2.31 -4.39; Ru -1.37 2.35 -4.37; Ru 1.32 2.37 -4.38; Ru -2.73 0.01 -4.39; Ta 2.95 0.29 4.35; Ta -2.86 -1.02 4.33; Ru 2.67 -4.65 -0.08; Ru -5.42 0.07 -0.12; Ta -0.73 -3.22 4.34; Ta 2.12 -2.57 4.34; Ru 3.98 -3.80 2.03; Ru 5.49 -1.45 1.93; Ru 4.03 -3.87 -2.22; Ru 5.39 -1.52 -2.24; N -1.58 0.10 5.82; N 1.34 0.80 5.84; N 0.51 -2.06 5.82; Ru -0.02 -4.65 -4.34; Ru 4.02 2.37 -4.36; Ru 4.04 -2.32 -4.38; Ta -1.10 4.59 4.33; Ru -4.09 2.36 -4.34; N -0.73 2.94 5.82; Ru -5.39 3.16 2.07; Ru -5.44 3.14 -2.20; Ru -1.36 0.77 -6.48; Ru 0.02 -1.54 -6.49; Ta -4.98 1.00 4.33; Ru 1.33 0.80 -6.50; N -2.40 -2.78 5.78; N 3.39 -1.38 5.82; Ta 4.99 -1.93 4.34; Ta -3.54 -4.05 4.33; Ru 2.69 -4.67 -4.33; Ru 5.38 0.03 -4.38; Ru 5.34 -4.67 -0.12; Ru 6.74 -2.32 -0.17; Ta -4.07 3.92 4.35; Ru 2.70 -1.52 -6.48; Ru -0.05 3.11 -6.49; N -3.68 2.23 5.79; N 2.19 3.66 5.82; Ru -2.72 -1.54 -6.52; Ta 0.08 -0.40 7.22; N -4.53 -0.66 5.78; Ru 1.37 -3.87 -6.42; Ru -2.73 3.10 -6.43; Ru -1.36 -3.87 -6.48; Ru 4.02 0.84 -6.50; Ru 2.65 3.15 -6.49; Ta 0.92 2.48 7.22; Ta -2.00 1.75 7.21; Ru -4.10 0.80 -6.48; Ta 3.00 0.31 7.22; Ta -2.83 -1.12 7.21; Ru 6.62 -3.83 1.93; Ta -0.74 -3.28 7.21; Ta 2.17 -2.57 7.21; Ru 6.72 -3.89 -2.24; N -2.82 5.11 5.79; Ru 5.39 -4.67 -4.38; Ru 6.74 -2.32 -4.40; Ru 4.05 -3.90 -6.47; Ru 5.38 -1.54 -6.52; Ta -1.16 4.63 7.21; Ru 0.02 -0.01 -8.67; N 5.52 -3.55 5.79; N 1.33 0.80 8.65; Ta -6.96 3.16 4.33; Ta -4.92 1.03 7.21; N -1.59 0.08 8.65; N 0.50 -2.09 8.65; N -6.60 1.50 5.82; Ru -5.47 3.17 -6.42; Ta 5.08 -1.86 7.21; Ru -1.47 2.26 -8.64; Ru -1.35 -2.30 -8.64; Ru 1.46 -2.36 -8.64; Ru 1.29 2.34 -8.67; Ru 2.69 0.06 -8.67; Ru -2.84 0.01 -8.65; Ta -4.08 3.92 7.21; N -0.75 2.96 8.65; N -5.73 4.41 5.79; Ru 8.05 -4.67 -0.12; N 3.42 -1.38 8.65; N -2.41 -2.80 8.65; N -3.67 2.24 8.65; Ru 0.05 -4.59 -8.50; Ru -4.18 2.38 -8.50; N -4.50 -0.65 8.65; Ru 4.00 2.49 -8.64; Ru 4.09 -2.42 -8.65; Ta 0.08 -0.40 10.07; Ru 2.71 -4.77 -8.50; Ru 6.74 -3.89 -6.52; Ru 5.35 0.03 -8.64; Ru 8.08 -4.66 -4.38; Ta 0.92 2.48 10.07; Ta -2.00 1.76 10.08; N -2.82 5.11 8.65; Ta 3.00 0.31 10.07; Ta -6.98 3.20 7.21; Ta -2.84 -1.12 10.09; Ta 2.17 -2.57 10.08; Ta -0.75 -3.28 10.09; N 5.50 -3.53 8.65; N -6.57 1.52 8.65; Ta -1.55 0.05 -10.90; Ta 1.33 0.80 -10.91; Ta 0.42 -2.11 -10.91; Ta -1.16 4.63 10.09; Ru 6.74 -2.33 -8.65; Ru 5.40 -4.70 -8.64; Ta -4.92 1.03 10.09; N -5.74 4.41 8.65; Ta -0.73 3.04 -10.91; Ta 3.42 -1.33 -10.90; N 1.33 0.80 11.45; Ta -4.08 3.92 10.09; N -1.58 0.10 11.48; N 0.51 -2.06 11.48; Ta -3.55 2.20 -10.90; Ta -5.74 -1.86 10.09; Ta 4.30 1.46 -10.91; N -0.73 2.94 11.48; Ta 2.56 -4.13 -10.90; Ta -0.42 -5.04 -10.90; N 3.39 -1.38 11.48; N -2.40 -2.78 11.52; N -3.68 2.24 11.51; N -4.53 -0.65 11.52; Ta 6.37 -0.68 -10.94; Ta -6.98 3.20 10.08; Ta 5.50 -3.47 -10.94; Ru 8.15 -4.57 -8.65; Ta -9.06 5.36 7.21; N -8.64 3.69 8.65; N 0.11 5.81 11.52; N -2.82 5.11 11.51; N -6.60 1.51 11.48; N -5.73 4.41 11.51; Ta 8.36 -2.83 -10.94; Ta 7.53 -5.70 -10.90; Ta -9.06 5.36 10.09; N -8.63 3.67 11.48"}, "run_times": ["relaxations with the learned potential PET-MAD, which propose the guest's sites, 3 runs (96 to 187 atoms): 136 to 173 s each on 16 vCPUs (AMD EPYC, Intel Xeon).", "r²SCAN relaxation, 4 runs (96 to 97 atoms): 80 to 884 s each on 8 vCPUs (AMD EPYC, Intel Xeon).", "r²SCAN single point, with a search for lower electronic states, in the DFT code, 2 runs (96 atoms): 664 to 1,200 s each on 8 vCPUs (AMD EPYC).", "PBEsol stresses of the perfect crystal, for its lattice, in the DFT code (2 atoms): 13 s on 16 vCPUs (AMD EPYC).", "PBEsol single point, with a search for lower electronic states, in the DFT code, 2 runs (96 atoms): 517 to 578 s each on 8 vCPUs (AMD EPYC).", "RPBE stresses of the perfect crystal, for its lattice, in the DFT code (2 atoms): 13 s on 16 vCPUs (AMD EPYC).", "RPBE single point, with a search for lower electronic states, in the DFT code, 2 runs (96 atoms): 588 to 621 s each on 8 vCPUs (AMD EPYC).", "r²SCAN relaxation, 10 runs (187 to 188 atoms): 462 to 1,012 s each on 16 vCPUs (AMD EPYC, Intel Xeon).", "r²SCAN single point, with a search for lower electronic states, in the DFT code, 8 runs (187 atoms): 1,702 to 3,052 s each on 16 vCPUs (AMD EPYC, Intel Xeon).", "PBEsol single point, with a search for lower electronic states, in the DFT code, 4 runs (187 atoms): 40 to 56 s each on one H200.", "RPBE single point, with a search for lower electronic states, in the DFT code, 4 runs (187 atoms): 46 to 63 s each on one H200.", "r²SCAN relaxation, 4 runs (187 atoms): 19 to 22 s each on one H200.", "r²SCAN single point, with a search for lower electronic states, in the DFT code, 3 runs (187 atoms): 108 to 308 s each on one H200.", "r²SCAN single point, with a search for lower electronic states, in the DFT code, 2 runs (188 atoms): 2,087 to 14,845 s each on 32 vCPUs (AMD EPYC, Intel Xeon).", "r²SCAN relaxation (188 atoms): 59 s on one H100.", "PBEsol single point, with a search for lower electronic states, in the DFT code (188 atoms): 56 s on one H100.", "RPBE single point, with a search for lower electronic states, in the DFT code (188 atoms): 74 s on one H100."]}